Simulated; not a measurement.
{"subject": "Diffusion of one Cu adatom on Co(10-10)", "series": ["Adatoms on Co(10-10), in which the adatom changes", "Cu adatoms on metals' hcp (10-10) faces, in which the substrate's metal changes"], "substrate": "The cell has Co₆₄ and one adatom, in 10.06 × 8.18 Å at 90°, and is 23.1 Å high. It was cut from the hcp crystal (a = 2.516 Å in RPBE, and r²SCAN+rVV10's c/a of 1.626), with close-packed rows along x, and its lowest 24 atoms are held. In RPBE the slab's moments of over 0.3 μB are all parallel. The clean slab was relaxed in each semilocal method, also from one random shake, which found nothing lower by over 0.02 eV. No other reconstruction was tried, whatever the real face does.", "method": {"RPBE": "Plane-wave PAW in the DFT code, with a cutoff of 420 eV (the middle of a smooth one), 3 × 4 k-points shifted off Γ, Gaussian smearing of 0.15 eV extrapolated to zero, and a dipole correction. Spin is collinear, with a free moment. Each site and saddle is converged to 0.03 eV/Å on DFT's own forces, and each saddle's DFT curvature along its path is negative or nearly zero, unless a doubt says otherwise. Forces had an SCF tolerance of 1e-6 eV an atom, which is looser than the default. Each energy had the default, and the program's search for lower electronic states. In a magnetic slab that search keeps the order of the slab's moments.", "r²SCAN+rVV10": "Converged in the same way at its own lattice constant (-2.1%), with a cutoff of 510 eV. Its points began at RPBE's, and it had no search of its own for other sites or paths.", "search": "The learned potential PET-OMat-S v1.0.0, corrected to this case's 18 RPBE points, proposed the structures. From 8 unlike places it found 1 site and traced 2 paths between sites, and 1 exchange with one surface atom, of which DFT followed the lowest if it came within about 0.6 eV of the hops. Every energy here is DFT's, but which sites a saddle joins, and the stability of each point in other directions, rest on that corrected potential.", "left_out": "The energies have no zero-point or thermal part, and no spin–orbit coupling. The cell is neutral, and the surface has no defects but those named."}, "known_errors": ["Against 87 measured barriers on flat faces, mostly of metals, r²SCAN+rVV10's median error is 26% (0.08 eV), more often too high than too low, which misses our mark of 20%. Between cases that share an adatom or a substrate and differ by over 0.1 eV, it has the right order in 169 of 186 pairs, with a mean error of 47% of the mean difference. The measurements have errors too, and those of different laboratories sometimes differ severalfold. On the 67 that all three have, the median errors are 25% in r²SCAN+rVV10, 26% in PBEsol and 19% in RPBE.", "Against 26 measured adsorption energies of metal atoms, nearly all on metals, r²SCAN+rVV10's median error is 26% (0.53 eV; always guessing the measured median gives 15%), and it binds too strongly in 21. That misses our mark of 10%.", "A harder search from other starts, begun on another potential, was made for 24 random cases of this sort. It changed none of 31 barriers by over 0.03 eV, and 2 more had a value in only one of the searches. Rearranged structures are only met by chance, and it met one over 0.1 eV below the usual search's lowest in 1 of those cases. In one its lowest site was 1.6 eV (20%) higher.", "In 15 random cases on flat metals, two more layers with a finer k-mesh and more vacuum changed barriers by a mean of 0.01 eV (2% of their mean size) and at most 0.03 eV, and adsorption energies by a mean of 0.04 eV (1% or less of their mean size) and at most 0.14 eV. In 1 case the larger cell gave no barrier. In one more the two cells' lowest sites were unlike structures, 2.8 eV apart.", "In 11 random cases on flat metals, a wider cell changed barriers by a mean of 0.01 eV (3% of their mean size) and at most 0.07 eV, and adsorption energies by a mean of 0.04 eV (1% of their mean size) and at most 0.11 eV. In one more the two cells' lowest sites were unlike structures, 1.1 eV apart."], "meanings": "An adsorption energy is from the clean slab and the free atom, and is negative where the atom binds. A barrier for hopping is the highest saddle on the lowest route that was found from the adatom's lowest site to a copy of it, less that site's energy. A structure counts as rearranged, and not as a site, if an atom of the slab has left its place, or if the adatom lies over 2 Å below where it would touch the slab from above (by covalent radii). In an exchange the adatom takes a surface atom's place, and that atom becomes the adatom. Its barrier also counts from the lowest site.", "energies_eV": {"barrier for hopping, in the easiest direction": {"RPBE": 0.108, "r²SCAN+rVV10": 0.056}, "barrier for hopping, in any other direction": {"RPBE": 0.679, "r²SCAN+rVV10": 0.791}, "barrier for exchange with a surface atom": {"RPBE": 1.223, "r²SCAN+rVV10": 0.974}, "adsorption energy": {"RPBE": -2.822, "r²SCAN+rVV10": -3.657}}, "rates_per_second": {"about": "At 25, 100, 250 and 400 °C, for crossing one copy of that saddle from the site that its barrier counts from, by transition-state theory with no tunnelling or recrossing. Every method takes RPBE's prefactors, which treat the adatom alone, on a held slab, as a quantum harmonic oscillator. The prefactors haven't been checked against measurements, and an error of 0.1 eV in a barrier changes a rate 49-fold at 25 °C and 5.6-fold at 400 °C.", "hopping, in the easiest direction": {"prefactor": "3.5e12, 3.5e12, 3.5e12, 3.5e12 (from vibrations of 1.8, 3.0 and 5.2 THz at the site, and 1.4 and 5.6 THz across the saddle)", "RPBE": "5.3e10, 1.2e11, 3.2e11, 5.4e11", "r²SCAN+rVV10": "4.0e11, 6.2e11, 1.0e12, 1.3e12"}, "hopping, in any other direction": {"prefactor": "1.8e12, 1.8e12, 1.8e12, 1.8e12 (from vibrations of 1.8, 3.0 and 5.2 THz at the site, and 2.9 and 5.2 THz across the saddle)", "RPBE": "6.0e0, 1.2e3, 5.2e5, 1.5e7", "r²SCAN+rVV10": "7.7e-2, 3.7e1, 4.3e4, 2.2e6"}, "exchange with a surface atom": {"prefactor": "3.5e12, 3.5e12, 3.5e12, 3.5e12 (assumed to be that for hopping in the easiest direction, so these rates may be tenfold off or more)", "RPBE": "7.5e-9, 1.1e-4, 5.8e0, 2.4e3", "r²SCAN+rVV10": "1.2e-4, 2.5e-1, 1.5e3, 1.8e5"}}, "routes_in_RPBE": {"barrier for hopping, in the easiest direction": "The route runs along the close-packed rows. On the corrected potential the route has 1 move, of 2.5 Å, and advances by (-2.5, 0.0) Å.", "barrier for hopping, in any other direction": "The route runs across the close-packed rows. On the corrected potential the route has 1 move, of 4.1 Å, and advances by (0.0, 4.1) Å.", "barrier for exchange with a surface atom": "On the corrected potential the Co atom that is pushed out ends 4.3 Å from where the adatom was, across the close-packed rows."}, "sites_and_saddles_in_RPBE": {"lowest site": {"place": "a long bridge, in the trough", "nearest_neighbours_A": "1 Co at 2.46, 1 Co at 2.47, 2 Co at 2.52", "height_over_the_clean_slab's_outermost_atom_A": 1.47, "most_displaced_atom_of_the_slab": "Co, by 0.03 Å", "adatom's_Bader_charge_e": -0.02, "adatom's_Hirshfeld_moment_muB_along_the_top_layer's": 0.09, "change_in_the_work_function_eV": -0.26, "atoms_around_the_adatom_A": "Cu 0.00 0.00 0.00; Co -1.27 0.00 -2.11; Co 1.29 0.00 -2.11; Co 0.01 -2.05 -1.46; Co 0.01 2.05 -1.46; Co -2.50 -2.04 -1.45; Co -2.50 2.04 -1.45; Co 2.52 -2.04 -1.45; Co 2.52 2.04 -1.45"}, "saddle of the hop in the easiest direction": {"energy_over_the_lowest_site_eV": 0.108, "place": "a hollow of the trough", "nearest_neighbours_A": "1 Co at 2.28", "height_over_the_clean_slab's_outermost_atom_A": 1.5, "most_displaced_atom_of_the_slab": "Co, by 0.16 Å", "adatom's_Bader_charge_e": -0.02, "adatom's_Hirshfeld_moment_muB_along_the_top_layer's": 0.07, "change_in_the_work_function_eV": -0.24, "adatom's_rough_share_of_the_motion_along_the_path": 0.96, "atoms_around_the_adatom_A": "Cu 0.00 0.00 0.00; Co 0.00 0.01 -2.28; Co -1.24 -2.00 -1.45; Co 1.24 -2.00 -1.45; Co -1.24 2.02 -1.45; Co 1.24 2.01 -1.45; Co -2.52 0.01 -2.09; Co 2.52 0.01 -2.09; Co 0.00 -2.06 -3.59; Co 0.00 2.08 -3.59"}, "saddle of the hop in another direction": {"energy_over_the_lowest_site_eV": 0.679, "place": "a short bridge, on a row", "nearest_neighbours_A": "2 Co at 2.37", "height_over_the_clean_slab's_outermost_atom_A": 1.98, "most_displaced_atom_of_the_slab": "Co, by 0.04 Å", "adatom's_Bader_charge_e": -0.01, "adatom's_Hirshfeld_moment_muB_along_the_top_layer's": 0.07, "change_in_the_work_function_eV": -0.37, "adatom's_rough_share_of_the_motion_along_the_path": 0.97, "atoms_around_the_adatom_A": "Cu 0.00 0.00 0.00; Co -1.29 0.00 -1.99; Co 1.29 0.00 -1.99; Co 0.00 2.03 -2.57; Co 0.00 -2.03 -2.57; Co 0.00 0.00 -4.08; Co -2.52 2.05 -2.61; Co -2.52 -2.05 -2.61; Co 2.52 2.05 -2.61; Co 2.52 -2.05 -2.61"}, "saddle of the exchange": {"energy_over_the_lowest_site_eV": 1.223, "nearest_neighbours_A": "3 Co at 2.40, 2 Co at 2.76", "height_over_the_clean_slab's_outermost_atom_A": 1.07, "most_displaced_atom_of_the_slab": "Co, by 1.63 Å, with its neighbours 2 Co at 2.25, 1 Cu at 2.40 Å", "adatom's_Bader_charge_e": -0.1, "adatom's_Hirshfeld_moment_muB_along_the_top_layer's": 0.08, "change_in_the_work_function_eV": -0.19, "adatom's_rough_share_of_the_motion_along_the_path": 0.48, "atoms_around_the_adatom_A": "Cu 0.00 0.00 0.00; Co 0.00 -2.39 -0.11; Co -1.31 1.03 -1.73; Co 1.31 1.03 -1.73; Co -2.35 -1.06 -0.99; Co 2.35 -1.06 -0.99; Co 0.00 3.05 -1.02; Co -1.25 -1.07 -3.13; Co 1.25 -1.07 -3.13; Co 1.33 -3.18 -1.75; Co -1.33 -3.18 -1.75; Co 0.00 0.96 -3.89; Co -2.52 3.01 -1.06; Co 2.52 3.01 -1.06"}, "end of the exchange": {"nearest_neighbours_A": "5 Co at 2.53, 1 Co at 2.55, 1 Co at 2.56, 2 Co at 2.59", "height_over_the_clean_slab's_outermost_atom_A": 0.18, "most_displaced_atom_of_the_slab": "Co, by 2.61 Å, with its neighbours 1 Co at 2.29, 2 Co at 2.31, 1 Cu at 2.53 Å", "place": "in the place of the atom that it pushed out", "adatom's_Bader_charge_e": -0.14, "adatom's_Hirshfeld_moment_muB_along_the_top_layer's": 0.07, "change_in_the_work_function_eV": -0.3, "atoms_around_the_adatom_A": "Cu 0.00 0.00 0.00; Co -2.52 0.00 -0.18; Co 2.52 0.00 -0.18; Co 1.28 2.03 -0.80; Co -1.28 2.03 -0.80; Co 0.01 -2.28 1.10; Co -1.32 -2.04 -0.77; Co 1.33 -2.04 -0.78; Co -1.26 -0.01 -2.26; Co 1.26 -0.01 -2.26; Co 0.00 2.04 -2.98; Co 0.00 -2.05 -2.98; Co 0.00 4.01 -0.19"}}, "clean_surface": {"work_function_eV": {"RPBE": 4.54, "r²SCAN+rVV10": 4.82}, "top_layer's_d_band_centre_from_the_Fermi_level_eV": {"RPBE": {"Co": -1.37}}, "largest_Hirshfeld_moment_of_an_atom_muB": {"RPBE": 1.88, "r²SCAN+rVV10": 1.96}}, "free_atom": {"moment_muB": {"RPBE": 1.0, "r²SCAN+rVV10": 1.0}}, "run_times": ["r²SCAN+rVV10 relaxation of a bulk metal in the DFT code (2 atoms): 14 s on 8 vCPUs (AMD EPYC).", "r²SCAN+rVV10 relaxation of a clean slab (64 atoms): 392 s on 16 vCPUs (AMD EPYC).", "RPBE relaxation of a bulk metal in the DFT code (2 atoms): 13 s on 8 vCPUs (AMD EPYC).", "RPBE relaxation of a clean slab, 2 runs (64 atoms): 38 to 169 s each on 16 vCPUs (AMD EPYC).", "search for sites and paths on the learned potential PET-OMat-S v1.0.0 (65 atoms): 100 s on 8 vCPUs (AMD EPYC).", "RPBE single points that steer the search in the DFT code, 4 runs (65 atoms): 67 to 262 s each on 16 vCPUs (AMD EPYC, Intel Xeon).", "search for sites and paths on the learned potential PET-OMat-S v1.0.0, corrected to the DFT points so far, 2 runs (65 atoms): 108 to 151 s each on 8 vCPUs (AMD EPYC).", "RPBE points that settle a minimum, and its search for lower states, in the DFT code, 2 runs (65 atoms): 181 to 348 s each on 16 vCPUs (AMD EPYC, Intel Xeon).", "RPBE points that settle a saddle, and its search for lower states, in the DFT code, 3 runs (65 atoms): 422 to 1,189 s each on 16 vCPUs (Intel Xeon, Intel Xeon Platinum 8375C).", "RPBE single point of a clean slab, with the search for lower states, in the DFT code (64 atoms): 175 s on 16 vCPUs (AMD EPYC).", "RPBE states of a free atom in the DFT code (1 atoms): 11 s on 8 vCPUs (AMD EPYC).", "RPBE single points for the adatom's vibrations in the DFT code, 3 runs (65 atoms): 338 to 563 s each on 16 vCPUs (Intel Xeon).", "r²SCAN+rVV10 single point of a clean slab, with the search for lower states, in the DFT code (64 atoms): 408 s on 16 vCPUs (AMD EPYC).", "r²SCAN+rVV10 states of a free atom in the DFT code (1 atoms): 30 s on 8 vCPUs (AMD EPYC).", "r²SCAN+rVV10 points that settle a minimum, and its search for lower states, in the DFT code (65 atoms): 392 s on 16 vCPUs (AMD EPYC).", "r²SCAN+rVV10 points that settle a saddle, and its search for lower states, in the DFT code, 3 runs (65 atoms): 956 to 1,287 s each on 16 vCPUs (Intel Xeon, Intel Xeon 6975P-C)."]}